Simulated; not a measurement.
{"film": "amorphous InGaZnO₄ of low density (4.75 g/cm³)", "defect": "one added H", "method": "Plane-wave PAW DFT in VASP 6.6.1, with the potentials In_d, Ga_d_GW, Zn, O and H, at 450 eV, in a periodic amorphous cell of about 72 metal atoms, made self-consistent at the one k-point (¼, ¼, ¼). Each run begins with a rough one in PBEsol, which in a charged cell gives a BRMIX warning, as it starts from neutral atoms. Every run is a single point at a structure that r²SCAN relaxed in our DFT code, in a cell that a learned potential had quenched. A defect's structure is a minimum from a search about one site. It needn't be the lowest there, nor its charge the stable one. The cell has one defect for about 100 O, and a uniform background cancels any charge. Its O are matched to the perfect film's by the least movement, which also names any vacant site, and a distance from the defect is from the nearest of that site and its H. r²SCAN and LAK are meta-GGAs, and HSE06 is a screened hybrid. A quadrupole coupling, as NMR sees it, is C_Q = eQV_zz/h, where V_zz is the largest principal value in size of the electric field gradient at the nucleus, with the atoms at rest and no spin. η is that tensor's asymmetry, from 0 to 1, and near 1 the sign of C_Q means little. Q is 2.85783 for ²H, −25.58 for ¹⁷O, 772 for ¹¹⁵In, 107 for ⁷¹Ga and 122 for ⁶⁷Zn, in mb (Pyykkö, Mol. Phys. 116, 1328, 2018), the last good to 8%. The cores are frozen, so their polarisation is left out. The atoms described are any H, any hydroxyl's O, the nearest metal to any H on metal and, where electrons are trapped, the nearby metal or pair of metals whose spheres gain most s electrons in r²SCAN. Beside an H, those must also match the metals that hold the electrons in our DFT code. If that leaves no O or no metal, the most changed one is added, which is that within 4 Å whose 1s level the defect moves most, up or down. In, Ga and Zn count as bonded to O within 2.65, 2.35 and 2.5 Å, and to H within 2.45, 2.2 and 2.25, and H to O within 1.3.", "film's_making": "The film is modelled by 8 cubic, periodic and stoichiometric cells of 168 atoms, with no surface and no hydrogen of their own. A learned potential cooled each from a melt, at 10 K/ps from 1,900 to 700 K, in a swollen box that it then released, which left it less dense, with wider voids. r²SCAN relaxed the cells to zero pressure, though a cube keeps a shear stress of about 1 GPa, and aged them: it put a vacancy (neutral, and +2) or a proton at each O, or a hydride beside each metal atom, relaxed, undid that and relaxed again, and kept any form that was over 0.04 eV lower with no O–O or metal–metal bond. A wider search can still find lower ones. A sputtered or ALD film isn't made so, and its structure may differ.", "known_errors": "Against PySCF's r²SCAN with all electrons in 11 small molecules, the gradients at In, Ga and Zn were on average 10 to 12% too small with the usual potentials, and 2 to 4% with semicore ones, which free the next s and p shells. With either they were about 4% too small at O, and 3% too large at H. In four cells of amorphous InGaZnO₄, semicore potentials raised In's by 10%, Ga's by 9% and Zn's by 4%. No value here is corrected for that. In five defects' cells with the usual potentials, a cutoff of 600 eV or four k-points moved an element's in r²SCAN by under 1% on average. No larger cell was tried, and no second code has repeated a film.", "lab_check": "Against seven measured couplings of Zn, Ga and O in crystalline oxides and hydroxides, r²SCAN's median miss was 20%, which misses our bar of 15%, LAK's 20% and HSE06's 18%. r²SCAN's were 20 to 26% too small at three Ga, 43% at the one Zn, and up to 17% too large at three O. With semicore potentials, which we tried afterwards, its median miss was 18%. We found none at In or H, or in a film.", "series": "Quadrupole couplings: added H atoms in amorphous InGaZnO₄ of low density (4.75 g/cm³)", "cell": {"name": "cell 3, site 135", "atoms_with_no_defect": "In24 Ga24 Zn24 O96", "side_Å": 13.65, "film's_density_g/cm³": 4.75}, "charge": "+1", "hydrogen_is": "a hydroxyl", "atoms_within_4_Å_of_the_defect_or_described_below,_by_their_numbers_in_this_cell,_xyz_in_Å": "H 168: 0.00 0.00 0.00; O 153: 0.78 -0.56 0.06; Zn 60: 0.76 -2.15 -1.18; Zn 56: 1.63 -0.95 1.79; In 0: 2.96 0.60 -0.46; O 135: 2.41 2.10 0.86; O 151: -0.64 -2.06 -2.55; O 103: 2.41 0.85 -2.37; O 128: 3.28 -1.00 0.74; O 147: 2.02 0.25 3.26; O 146: 0.97 -3.85 -0.20", "nuclei": [{"nucleus": "²H of atom 168", "is": "a hydroxyl's H", "neighbours_(and_how_many_O_each_metal_has)": "nearest O at 0.963 and 3.31 Å; its O has Zn at 1.96 Å (4 O), Zn at 2.02 Å (4 O), In at 2.52 Å (5 O)", "C_Q_MHz": {"r²SCAN": 0.312, "LAK": 0.313, "HSE06": 0.313}, "η": {"r²SCAN": 0.03, "LAK": 0.03, "HSE06": 0.03}}, {"nucleus": "¹⁷O of atom 153", "is": "a hydroxyl's O", "neighbours_(and_how_many_O_each_metal_has)": "Zn at 1.96 Å (4 O), Zn at 2.02 Å (4 O), In at 2.52 Å (5 O); H at 0.963 Å", "from_the_defect_Å": 0.96, "in_the_perfect_film": "Zn at 1.90 Å (4 O), Zn at 1.93 Å (4 O), In at 2.08 Å (4 O)", "moved_from_there_Å": 0.19, "in_the_perfect_film_in_r²SCAN": {"C_Q_MHz": 3.98, "η": 0.08}, "C_Q_MHz": {"r²SCAN": -6.59, "LAK": -6.67, "HSE06": -6.64}, "η": {"r²SCAN": 0.56, "LAK": 0.52, "HSE06": 0.55}}, {"nucleus": "⁶⁷Zn of atom 60", "is": "the most changed metal within 4 Å", "neighbours": "O at 1.96, 1.97, 1.99 and 2.02 Å; nearest metal In at 2.96 Å", "from_the_defect_Å": 2.57, "in_the_perfect_film": "O at 1.93, 1.98, 2.00 and 2.07 Å; nearest metal In at 3.02 Å", "moved_from_there_Å": 0.14, "in_the_perfect_film_in_r²SCAN": {"C_Q_MHz": 18.2, "η": 0.57}, "C_Q_MHz": {"r²SCAN": 9.4, "LAK": -9.4, "HSE06": -9.7}, "η": {"r²SCAN": 0.99, "LAK": 1.0, "HSE06": 0.94}}], "other_atoms_within_4_Å": {"columns": "the atom (and its neighbours), its distance from the defect in Å, C_Q in MHz in the perfect film in r²SCAN, the same here in r²SCAN, LAK and HSE06, and η here in r²SCAN", "rows": ["Zn 56 (4 O) 2.60 -24.8 15.0 15.4 -15.5 0.98", "In 0 (5 O, was 4 O) 3.06 -233 -319 -316 -339 0.85", "O 135 (In2Ga) 3.31 4.56 4.28 3.92 4.45 0.61", "O 151 (InGaZn) 3.34 4.10 4.11 3.83 4.25 0.26", "O 103 (In2Zn) 3.48 5.40 4.90 4.56 5.10 0.30", "O 128 (InGaZn) 3.51 4.74 4.84 4.41 5.13 0.55", "O 147 (Ga2Zn) 3.84 4.92 4.77 4.42 4.93 0.35", "O 146 (InZn2) 3.98 4.87 5.09 4.70 5.31 0.46"]}, "run_times": ["r²SCAN ground state, with core levels and field gradients, in VASP, 2 runs (168 to 169 atoms): 928 to 1,209 s each on 16 vCPUs (AMD EPYC, Intel Xeon).", "LAK ground state, with core levels and field gradients, in VASP (169 atoms): 934 s on 16 vCPUs (AMD EPYC).", "HSE06 ground state, with core levels and field gradients, in VASP (169 atoms): 3,529 s on 16 vCPUs (AMD EPYC)."]}